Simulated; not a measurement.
{"formula": "Cu2CdTe3O8Cl2", "space_group": "P2/c", "property": "altermagnetism and spin splitting", "method": {"name": "r²SCAN+U+rVV10 (U = 3 eV on Cu)", "program": "dft", "known_error": "Its classing of a given order agreed with a second analysis for all 137 antiferromagnets in our tests, so it is as sure as the calculated order and structure."}, "notes": ["These values belong to the calculated collinear order, which may well not be the real one, and another order would have others.", "The values leave out spin–orbit coupling.", "The remaining notes are on the crystal's structure and ground state.", "In our tests on ten oxides and oxychlorides of divalent Cu, the gap in r²SCAN with a U missed measured ones by 0.4 eV on average, and was from 1.0 too narrow to 0.4 too wide.", "r²SCAN+U+rVV10 can choose the wrong magnetic order, or give one to a crystal that really has none."], "structure": {"cell": {"a": 8.505, "b": 7.897, "c": 7.924, "beta": 100.05}, "sites": [["Cu", "4g", 0.3565, 0.0979, 0.4139], ["Cd", "2e", 0, 0.8338, 0.25], ["Te", "2e", 0, 0.2523, 0.25], ["Te", "4g", 0.3379, 0.3314, 0.0678], ["Cl", "4g", 0.259, 0.2954, 0.6843], ["O", "4g", 0.1178, 0.262, 0.0294], ["O", "4g", 0.1303, 0.0773, 0.3567], ["O", "4g", 0.352, 0.3211, 0.3094], ["O", "4g", 0.4114, 0.1059, 0.0511]], "relaxed_in": "r²SCAN+U+rVV10 (U = 3 eV on Cu)", "starting_structure": "a calculated one from the Materials Cloud three-dimensional crystals database, as copied in the data set Massive Atomic Diversity"}, "values": {"is_altermagnet": false, "largest_spin_moment_within_a_sphere_μB": 0.7, "best_other_order_less_best_altermagnet_meV_per_magnetic_atom": -6.6}, "ground_state": {"method": "r²SCAN+U+rVV10", "program": "dft", "energy_above_hull_meV_per_atom": 5, "magnetic_order": "antiferromagnetic"}, "notes_on_the_results": {"notes": ["In the calculated order, spins are opposed in all of the Cu–Cu pairs at 3.01 Å and in all at 3.86 Å. The real crystal's pattern can be another.", "It isn't an altermagnet, since an inversion takes one spin's atoms to the other's, which makes the two spins' bands the same at every k-point. Of the orders that were searched, the best altermagnet lies 6.6 meV per Cu higher. That compares the best order of each sort on the structure and k-points of the search's rougher runs, and so leaves out what each gains by relaxing."]}}